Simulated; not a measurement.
{"formula": "SrGaMoO5", "space_group": "C2/c", "property": "altermagnetism and spin splitting", "method": {"name": "r²SCAN+U (U = 2.7 eV on Mo)", "program": "dft", "known_error": "Its classing of a given order agreed with a second analysis for all 137 antiferromagnets in our tests, so it is as sure as the calculated order and structure."}, "notes": ["The remaining notes are on the crystal's structure and ground state.", "The gap in r²SCAN+U may be too narrow, but a U on Mo or W can also open a gap in a crystal that is really a metal.", "r²SCAN+U can choose the wrong magnetic order, or give one to a crystal that really has none.", "A U can give moments to a compound with one d electron that really has none, as it does the metal SrVO₃, and VO₂, whose ions really pair."], "values": {"is_altermagnet": false, "largest_spin_moment_within_a_sphere_μB": 0.56, "best_other_order_less_best_altermagnet_meV_per_magnetic_atom": -21}, "structure": {"cell": {"a": 6.893, "b": 9.213, "c": 7.486, "beta": 114.72}, "sites": [["Sr", "4e", 0, 0.326, 0.25], ["Ga", "4e", 0, 0.6903, 0.25], ["Mo", "4a", 0, 0, 0], ["O", "4e", 0, 0.0563, 0.25], ["O", "8f", 0.0946, 0.2046, 0.5946], ["O", "8f", 0.2049, 0.4405, 0.9069]], "relaxed_in": "r²SCAN+U (U = 2.7 eV on Mo)", "starting_structure": "a calculated one from the Alexandria database"}, "ground_state": {"method": "r²SCAN+U", "program": "dft", "energy_above_hull_meV_per_atom": 66, "magnetic_order": "antiferromagnetic"}, "notes_on_the_results": {"notes": ["In the calculated order, spins are parallel out to 3.74 Å, and opposed in all of the Mo–Mo pairs at 5.75 Å and in all at 6.03 Å. The real crystal's pattern can be another.", "It isn't an altermagnet, since a translation takes one spin's atoms to the other's, which makes the two spins' bands the same at every k-point. Of the orders that were searched, the best altermagnet lies 21 meV per Mo higher. That compares the best order of each sort on the structure and k-points of the search's rougher runs, and so leaves out what each gains by relaxing."]}}